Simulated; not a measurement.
{"formula": "MnS2", "space_group": "C2/m", "property": "relaxed structure and formation energy", "method": {"name": "r²SCAN+rVV10", "program": "dft", "known_error": "On layered crystals in our tests, it missed measured formation enthalpies by 0.08 eV per atom and volumes by 1.9% on average. Its competing phases and elements may have used any of our builds. Put on one zero, their energies agreed within 0.13 meV per atom in nine of ten, but about one magnetic run in fifty ended in another state."}, "notes": ["The hull is built from a list of measured and predicted phases of these elements, in the same method. Most of those were relaxed by a learned potential and then loosely by DFT, which in a few left the potential's cell as it was.", "In our tests the cohesive energies of 22 transition metals missed by 0.4 eV per atom on average, and a compound carries its elements' errors in proportion.", "A label such as S1 counts that element's sites, in the structure's order.", "Its gap is called direct or indirect in the zone of the magnetic cell, which is twice as large as the crystal's primitive cell and folds its bands.", "Without a U, the gap in r²SCAN+rVV10 of a compound with moments on an open d shell can be several times too narrow.", "r²SCAN+rVV10 can choose the wrong magnetic order, or give one to a crystal that really has none."], "caution": "Some of these results are doubtful; see the notes after them.", "structure": {"cell": {"a": 11.712, "b": 3.341, "c": 5.745, "beta": 99.41}, "sites": [["Mn", "4i", 0.2505, 0, 0.246], ["S", "4i", 0.1334, 0, 0.8766], ["S", "4i", 0.3624, 0, 0.6218]], "relaxed_in": "r²SCAN+rVV10", "before_relaxation": {"source": "a calculated one from the Materials Project", "space_group": "R-3m", "cell": {"a": 3.362, "c": 19.585}, "sites": [["Mn", "3a", 0, 0, 0], ["S", "6c", 0, 0, 0.4001]]}}, "values": {"formation_energy_eV_per_atom": -0.799, "energy_above_hull_meV_per_atom": 0, "cohesive_energy_eV_per_atom": 4.0, "band_gap_eV": 0.51, "gap_is_direct": false, "least_direct_gap_eV": 0.61, "density_g_per_cm3": 3.57, "volume_Å3_per_atom": 18.48, "magnetic_order": "antiferromagnetic", "kind_of_order_is_decided_in_this_method": true, "net_moment_μB_per_formula_unit": 0.0, "dimensions_of_bonding": 2, "is_polar": false, "nearest_neighbours_Å": {"Mn–S": 2.33}, "neighbours": {"Mn": "6 S (5 at 2.33 and 1 at 2.34 Å) [MnS₆ octahedron]", "S1": "3 Mn at 2.33 Å", "S2": "3 Mn (2 at 2.33 and 1 at 2.34 Å)"}, "shortest_distances_of_other_pairs_Å": {"Mn–Mn": 3.28}, "lowest_mixture_of_other_formulas": [{"formula": "Mn3S4", "space_group": "P-1", "share_of_atoms": 0.778, "formation_energy_eV_per_atom": -0.967, "structure_is_by_analogy": true}, {"formula": "S", "share_of_atoms": 0.222}], "energy_above_that_mixture_meV_per_atom": -46}, "measured": ["Measured on MnS2 (Pa-3): band gap 2.0 eV (approximate value quoted from Zhou et al.).", "Measured on MnS2 (hauerite, Pa-3): density 3.4816 g/cm³ (X-ray).", "Measured on MnS2 (hauerite, Pa-3): density 3.46 g/cm³ (specific gravity).", "Measured on MnS2 (Pa-3): density 3.463 g/cm³ (specific gravity relative to water).", "Measured on MnS2 (Pa-3): formation enthalpy -210 kJ/mol, or -0.72 eV/atom (298 K, thermochemical tables).", "Measured on MnS2 (hauserite, Pa-3): formation enthalpy -223.8 kJ/mol (298.15 K).", "Measured on MnS2 (Pa-3): formation enthalpy -225.71 kJ/mol (298 K).", "Measured on MnS2 (Pa-3): volume 18.76 Å³/atom (diffraction)."], "notes_on_the_results": {"notes": ["DFT reaches this structure both by itself and after a learned potential has taken the relaxation's first steps. No distortion of lower symmetry was looked for, except any that an order of spins or orbitals brings, so the crystal may be unstable against one.", "The crystal's structure is within 0.1 Å of space group R-3m.", "The crystal's relaxation began in space group R-3m with 3 atoms in the primitive cell, and didn't keep that symmetry.", "Through its 6 S, Mn shares edges with 6 Mn.", "The strongest bonds, judged by their lengths, form layers, and the shortest contact between those is S–S at 3.64 Å.", "The formation energy is relative to antiferromagnetic δ-Mn (lower in r²SCAN+rVV10 than its usual form) and orthorhombic S₈.", "Another structure of this formula, one built by analogy with a form of VS₂, in space group P-3m1, lies 1 meV per atom below the crystal, which counts as a tie, and has nearly the same volume."]}, "run_times": {"relaxation_and_ground_state": ["The learned potential PET-OMat, first guess at the structure, which DFT may not use (3 atoms): 8 s on 4 vCPUs (Intel Xeon).", "r²SCAN+rVV10 single point, 17 runs: from 4 s (3 atoms, 338 k-points, light settings) to 9 s (3 atoms, 196 k-points, spin-polarised) on 4 vCPUs, summing to 1.8 min.", "r²SCAN+rVV10 single point, 7 runs (spin-polarised, light settings): from 6 s (12 atoms, 128 k-points) to 10 s (12 atoms, 400 k-points) on 16 vCPUs, summing to 50 s.", "r²SCAN+rVV10 relaxation, 3 runs (3 atoms, spin-polarised): from 6 s (338 k-points, 2 steps) to 11 s (338 k-points, 7 steps) on 4 vCPUs (AMD EPYC), summing to 24 s.", "r²SCAN+rVV10 relaxation, 9 runs (spin-polarised): from 6 s (12 atoms, 80 k-points, 2 steps) to 27 s (12 atoms, 80 k-points, 10 steps) on 16 vCPUs, summing to 1.8 min.", "r²SCAN+rVV10 single point with band energies, 3 runs (12 atoms, 256 k-points, spin-polarised): from 17 s to 26 s (both of those: bands at 37 k-points) on 16 vCPUs, summing to 62 s.", "Together these used 69 vCPU-minutes."]}}